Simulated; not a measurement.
{"formula": "V3S5", "space_group": "P-1", "property": "magnetic ground state among collinear orders", "method": {"name": "r²SCAN", "program": "dft", "known_error": "On metals of V to Ni other than oxides and halides in our tests, it told rightly whether a magnet has a net moment or is an antiferromagnet in 82 of 96, made strong magnets' net moments 14% too large on average, and gave moments to 13 of 22 that have no magnetic order. Its competing phases and elements may have used one too. Put on one zero, their energies agreed within 0.13 meV per atom in nine of ten, but about one magnetic run in fifty ended in another state."}, "notes": ["The moments are spins alone, and a site's is that within a sphere whose radius is about 0.4 of its atom's shortest bond.", "A label such as V1 counts that element's sites, in the structure's order.", "The polarisation is averaged over about 0.1 eV.", "Without a U, r²SCAN can turn an insulating sulfide or selenide with moments into a metal, as r²SCAN did GaV₄S₈ in our tests, though most such metals had no gap in HSE06 either.", "r²SCAN can give a metal moments that are too large, or that the real one lacks, and can choose the wrong order.", "r²SCAN's large moments on V made several metals' volumes over 5% too large in our tests."], "caution": "Some of these results are doubtful; see the notes after them.", "values": {"magnetic_order": "ferromagnetic", "kind_of_order_is_decided_in_this_method": false, "net_moment_μB_per_formula_unit": 5.0, "magnetisation_T": 0.41, "site_moments_μB": {"V1": 1.83, "V2": 1.46, "V3": 1.43, "V4": 1.47, "S1": -0.08, "S2": -0.09, "S3": -0.08, "S4": -0.09, "S5": -0.1}, "spin_polarisation_at_fermi_level_percent": 100, "whole_band_gap_of_the_insulating_spin_eV": 0.76, "list_of_orders": [{"order": "parallel spins", "energy_meV_per_magnetic_atom": 0}, {"order": "spins opposed in none of the V1–V3 pairs at 2.99 Å, none of the V4–V4 pairs at 3.06 Å, none of the V2–V3 pairs at 3.41 Å, all of the V2–V4 pairs at 3.42 Å, none of the V1–V2 pairs at 4.38 Å, all of the V1–V3 pairs at 4.44 Å and all of the V1–V2 pairs at 4.50 Å", "energy_meV_per_magnetic_atom": 22}, {"order": "spins opposed in none of the V1–V3 pairs at 2.99 Å, none of the V4–V4 pairs at 3.06 Å, all of the V2–V3 pairs at 3.41 Å, all of the V2–V4 pairs at 3.42 Å, all of the V1–V2 pairs at 4.38 Å, none of the V1–V3 pairs at 4.44 Å and all of the V1–V2 pairs at 4.50 Å", "energy_meV_per_magnetic_atom": 23}, {"order": "spins opposed in all of the V1–V3 pairs at 2.99 Å, none of the V4–V4 pairs at 3.06 Å, none of the V2–V3 pairs at 3.41 Å, none of the V2–V4 pairs at 3.42 Å, all of the V1–V2 pairs at 4.38 Å, all of the V1–V3 pairs at 4.44 Å and all of the V1–V2 pairs at 4.50 Å", "energy_meV_per_magnetic_atom": 45}]}, "structure": {"cell": {"a": 5.937, "b": 6.614, "c": 8.14, "alpha": 105.81, "beta": 111.58, "gamma": 91.55}, "sites": [["V", "1a", 0, 0, 0], ["V", "1e", 0.5, 0.5, 0], ["V", "2i", 0.1045, 0.7019, 0.2282], ["V", "2i", 0.3302, 0.0933, 0.5947], ["S", "2i", 0.0172, 0.9589, 0.6948], ["S", "2i", 0.1989, 0.4343, 0.6979], ["S", "2i", 0.2065, 0.3569, 0.0929], ["S", "2i", 0.3716, 0.8426, 0.1007], ["S", "2i", 0.4192, 0.746, 0.5118]], "relaxed_in": "r²SCAN", "starting_structure": "a calculated one from the Materials Project"}, "ground_state": {"method": "r²SCAN", "program": "dft", "energy_above_hull_meV_per_atom": 25}, "notes_on_the_results": {"notes": ["By their coarse meshes of k-points, the list's energies can be several meV off.", "Learned potentials relaxed some other structures of this formula and put them higher, and DFT didn't calculate them, so one may still be lower.", "The magnetic order is undecided, since the lowest states are too close to rank with confidence. One of them has opposed spins and no net moment, and the values are for another.", "This is the lowest state found from 35 collinear starts. The list's distances and energies, per V, are from rougher runs with fewer k-points, on the structure relaxed from parallel spins. With the two compared states relaxed and with the full k-points, the best other state of short period lies 4.3 meV per V higher. An order that turns over less often, as with two layers up and two down, lies closer to parallel spins, at +4.0 meV per V with the full k-points, but isn't counted as the best other state. The list leaves out further states, from +26 up.", "It is a half-metal, with its gap in the minority spin."]}}